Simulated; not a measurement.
{"formula": "MgFe2O4", "space_group": "Imma", "property": "the electronic and static permittivities, Born charges and optical vibrations at Γ", "method": {"name": "the dielectric response, starting from the crystal as relaxed in B3LYP", "program": "our DFT code", "run_in": "B3LYP", "as_run": ["Our DFT code calculated the response to a field and the vibrations at Γ by perturbation theory in B3LYP, for the relaxed crystal, in its magnetic order. The force constants come from a coarser k-mesh than usual, on which soft polar vibrations come out too soft."], "by_quantity": ["birefringence: B3LYP, of the electrons alone, at long wavelengths; in size", "refractive index: B3LYP, of the electrons alone, at long wavelengths"], "in_general": "Perturbation theory gives the electronic permittivity and, except in most magnets, the Born charges. Where it can't take the ground state's functional, another stands in. Harmonic vibrations give the ions' part. Against measurements, r²SCAN's electronic permittivity was typically 5% off (HSE06's 2%), at worst 31% high or 66% low, and the top frequency 3%. Across 120 crystals, r²SCAN's static permittivity was typically 4% off below 20, and 21% above. Our DFT code gives the electrons' response and force constants. A repeat uses VASP. Our own scripts take slopes where runs give only forces or Berry phases, impose symmetry and sum rules, find the modes, and apply Gonze and Lee's formulas.", "caveats": ["The real crystal is a cubic spinel that is mostly inverse, with Mg and Fe mixed on the octahedral sites. This is an ordered model of the wholly inverse one, in Imma, whose a and b axes lie at 45° to the cube's."]}, "notes": ["Our DFT code calculated the response to a field and the vibrations at Γ by perturbation theory in B3LYP, for the relaxed crystal, in its magnetic order. The force constants come from a coarser k-mesh than usual, on which soft polar vibrations come out too soft."], "values": {"electronic_permittivity": 5.08, "static_permittivity": 17.1, "refractive_index": 2.254, "birefringence": 0.088, "lowest_optical_vibration_at_Γ_in_cm⁻¹": 128, "highest_vibration_at_Γ_without_the_longitudinal_shift_in_cm⁻¹": 692, "highest_vibration_at_Γ_with_the_longitudinal_shift_in_cm⁻¹": 707}, "structure": {"cell": {"a": 5.953, "b": 5.962, "c": 8.401}, "sites": [["Mg", "4a", 0, 0, 0], ["Fe", "4c", 0.25, 0.25, 0.25], ["Fe", "4e", 0, 0.25, 0.6194], ["O", "8h", 0, 0.0128, 0.2489], ["O", "8i", 0.2414, 0.25, 0.0121]], "relaxed_in": "B3LYP", "starting_structure": "a guess, made by putting its elements into the structure of NiFe2O4 from the Materials Project"}, "notes_on_the_results": {"notes": ["Electronic permittivity ε∞, with the ions held: 4.86 along a, 5.12 along b and 5.26 along c, with a mean of 5.08. Well below the gap and above the vibrations, the mean gives a refractive index of 2.254, and the birefringence is 0.088.", "Born charges in e, as means over directions: Mg +2.20 (principal values +1.82, +2.31 and +2.45), Fe1 +3.90 (principal values +3.43, +3.43 and +4.86), Fe2 +3.19 (principal values +2.78, +3.30 and +3.50), O1 −2.45 (principal values −3.41, −2.34 and −1.58), O2 −2.20 (principal values −3.32, −1.85 and −1.44).", "Static permittivity, with the ions free and the cell held: 22.3 along a, 13.5 along b and 15.3 along c, with a mean of 17.1. Of the 12.0 that the ions add to the mean, 2.75 comes from the vibration at 299 cm⁻¹ (kinetic energy 79% O and 15% Fe), 1.88 from that at 361 cm⁻¹ (62% O, 25% Fe and 13% Mg) and 1.77 from that at 140 cm⁻¹ (76% Fe and 15% Mg). The polar vibrations' mean frequency, weighted by what each adds and taken over inverse squares, is 252 cm⁻¹.", "Optical vibrations at Γ, without the longitudinal shift, run from 128 to 692 cm⁻¹, and number 39. The lowest one's kinetic energy is 90% Fe, and the highest one's 100% O. With the field that a long polar wave brings, the highest frequency in any direction is 707 cm⁻¹, and that vibration's kinetic energy is 81% O and 14% Fe."]}, "run_times": {"this_calculation": ["Our DFT code, B3LYP DFPT Γ-point phonons with their ground state (14 atoms, 3×3×3 k-mesh, spin-polarised): 11 min on 16 vCPUs (AMD EPYC).", "Our DFT code, B3LYP single point (14 atoms, 4×4×4 k-mesh, spin-polarised): 24 s on 16 vCPUs (AMD EPYC).", "Our DFT code, B3LYP DFPT permittivity and Born charges with their ground state (14 atoms, 4×4×4 k-mesh, spin-polarised): 6.2 min on 32 vCPUs (AMD EPYC).", "Together these used 6.4 vCPU-hours."]}}